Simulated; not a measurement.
{"series": "Ions by the loss of Cl from CH₄₋ₙClₙ, in the gas", "what_changes": "the number of H ligands that Cl replaces, n", "about": "These values are gathered from the members' own records, and the series may have further members that aren't given here. A pair of members is compared in the methods that have both. The methods disagree on it if two put it in opposite orders, each by more than any stated margin, and it's otherwise too close to tell if one is within that margin. Signs are counted likewise. A percentage is null where the mean size is within the margin. Agreement between methods doesn't show that they're right.", "quantities": [{"quantity": "the threshold at 0 K of dissociative attachment, with the electron on what is lost, in eV", "methods_and_checks": ["A threshold is the least energy that an electron has to bring for the parts at rest, with no barrier or resonance calculated, and a negative one means that the step gives out energy. Single points in PySCF, in a triple-zeta basis with diffuse functions (quadruple zeta for CCSD(T)), on ωB97X-D3(BJ) structures, with a shared spin–orbit shift and, unless the value is vertical, zero-point energy. A member may never have been made. Each ion has the lowest form that any start reached. Other isomers weren't searched for, and may lie lower. Thresholds of attachment aren't checked against measurements."], "members": [{"member": "e⁻ + CH3Cl → CH3 + Cl⁻", "ωB97M-V": 0.0, "PBE0-D3(BJ)": 0.02, "r²SCAN-D4": -0.18, "B2GP-PLYP-D3(BJ)": -0.07, "CCSD(T)": -0.03}, {"member": "e⁻ + CH2Cl2 → CH2Cl + Cl⁻", "ωB97M-V": -0.22, "PBE0-D3(BJ)": -0.22, "r²SCAN-D4": -0.39, "B2GP-PLYP-D3(BJ)": -0.27, "CCSD(T)": -0.21}, {"member": "e⁻ + CHCl3 → CHCl2 + Cl⁻", "ωB97M-V": -0.42, "PBE0-D3(BJ)": -0.46, "r²SCAN-D4": -0.6, "B2GP-PLYP-D3(BJ)": -0.46, "CCSD(T)": -0.39}, {"member": "e⁻ + CCl4 → CCl3 + Cl⁻", "ωB97M-V": -0.66, "PBE0-D3(BJ)": -0.75, "r²SCAN-D4": -0.87, "B2GP-PLYP-D3(BJ)": -0.71, "CCSD(T)": -0.62}], "agreement": {"margin": 0.05, "all methods": {"on_each_member's_sign": {"agree": 3, "disagree": 0, "too_close_to_tell": 1}, "on_each_pair's_order": {"agree": 6, "disagree": 0}}, "PBE0-D3(BJ) against ωB97M-V": {"on_each_member's_sign": {"agree": 3, "disagree": 0, "too_close_to_tell": 1}, "on_each_pair's_order": {"agree": 6, "disagree": 0}, "mean_difference": -0.0275, "mean_absolute_difference_as_percent_of_the_mean_size": 11.5, "mean_absolute_difference_in_changes_between_members_as_percent_of_their_mean_size": 17.0}, "r²SCAN-D4 against ωB97M-V": {"on_each_member's_sign": {"agree": 3, "disagree": 0, "too_close_to_tell": 1}, "on_each_pair's_order": {"agree": 6, "disagree": 0}, "mean_difference": -0.185, "mean_absolute_difference_as_percent_of_the_mean_size": 56.9, "mean_absolute_difference_in_changes_between_members_as_percent_of_their_mean_size": 5.5}, "B2GP-PLYP-D3(BJ) against ωB97M-V": {"on_each_member's_sign": {"agree": 3, "disagree": 0, "too_close_to_tell": 1}, "on_each_pair's_order": {"agree": 6, "disagree": 0}, "mean_difference": -0.0525, "mean_absolute_difference_as_percent_of_the_mean_size": 16.2, "mean_absolute_difference_in_changes_between_members_as_percent_of_their_mean_size": 4.1}, "CCSD(T) against ωB97M-V": {"on_each_member's_sign": {"agree": 3, "disagree": 0, "too_close_to_tell": 1}, "on_each_pair's_order": {"agree": 6, "disagree": 0}, "mean_difference": 0.0125, "mean_absolute_difference_as_percent_of_the_mean_size": 8.5, "mean_absolute_difference_in_changes_between_members_as_percent_of_their_mean_size": 10.6}}}, {"quantity": "the threshold at 0 K of dissociative ionisation, in eV", "methods_and_checks": ["A threshold is the least energy that an electron has to bring for the parts at rest, with no barrier or resonance calculated, and a negative one means that the step gives out energy. Single points in PySCF, in a triple-zeta basis with diffuse functions (quadruple zeta for CCSD(T)), on ωB97X-D3(BJ) structures, with a shared spin–orbit shift and, unless the value is vertical, zero-point energy. A member may never have been made. Each ion has the lowest form that any start reached. Other isomers weren't searched for, and may lie lower. The check that follows covers only the members that are marked as within it. On 16 measured thresholds of dissociative ionisation (of halomethanes, three hydrides and three carbonyls), ωB97M-V is off by a mean of 0.25 eV (2.1%), which passes the limit of 3% that was set beforehand, as do its trends."], "members": [{"member": "e⁻ + CH3Cl → CH3⁺ + Cl + 2 e⁻", "note": "It's within the check.", "ωB97M-V": 13.32, "PBE0-D3(BJ)": 13.53, "r²SCAN-D4": 13.54, "B2GP-PLYP-D3(BJ)": 13.21, "CCSD(T)": 13.3}, {"member": "e⁻ + CH2Cl2 → CH2Cl⁺ + Cl + 2 e⁻", "note": "It's within the check.", "ωB97M-V": 12.03, "PBE0-D3(BJ)": 12.15, "r²SCAN-D4": 12.12, "B2GP-PLYP-D3(BJ)": 11.96, "CCSD(T)": 12.02}], "agreement": {"margin": 0.05, "all methods": {"on_each_member's_sign": {"agree": 2, "disagree": 0}, "on_each_pair's_order": {"agree": 1, "disagree": 0}}, "PBE0-D3(BJ) against ωB97M-V": {"on_each_member's_sign": {"agree": 2, "disagree": 0}, "on_each_pair's_order": {"agree": 1, "disagree": 0}, "mean_difference": 0.165, "mean_absolute_difference_as_percent_of_the_mean_size": 1.3, "mean_absolute_difference_in_changes_between_members_as_percent_of_their_mean_size": 7.0}, "r²SCAN-D4 against ωB97M-V": {"on_each_member's_sign": {"agree": 2, "disagree": 0}, "on_each_pair's_order": {"agree": 1, "disagree": 0}, "mean_difference": 0.155, "mean_absolute_difference_as_percent_of_the_mean_size": 1.2, "mean_absolute_difference_in_changes_between_members_as_percent_of_their_mean_size": 10.1}, "B2GP-PLYP-D3(BJ) against ωB97M-V": {"on_each_member's_sign": {"agree": 2, "disagree": 0}, "on_each_pair's_order": {"agree": 1, "disagree": 0}, "mean_difference": -0.09, "mean_absolute_difference_as_percent_of_the_mean_size": 0.7, "mean_absolute_difference_in_changes_between_members_as_percent_of_their_mean_size": 3.1}, "CCSD(T) against ωB97M-V": {"on_each_member's_sign": {"agree": 2, "disagree": 0}, "on_each_pair's_order": {"agree": 1, "disagree": 0}, "mean_difference": -0.015, "mean_absolute_difference_as_percent_of_the_mean_size": 0.1, "mean_absolute_difference_in_changes_between_members_as_percent_of_their_mean_size": 0.8}}}, {"quantity": "the threshold at 0 K of dissociative attachment, with the electron on what remains, in eV", "methods_and_checks": ["A threshold is the least energy that an electron has to bring for the parts at rest, with no barrier or resonance calculated, and a negative one means that the step gives out energy. Single points in PySCF, in a triple-zeta basis with diffuse functions (quadruple zeta for CCSD(T)), on ωB97X-D3(BJ) structures, with a shared spin–orbit shift and, unless the value is vertical, zero-point energy. A member may never have been made. Each ion has the lowest form that any start reached. Other isomers weren't searched for, and may lie lower. Thresholds of attachment aren't checked against measurements."], "members": [{"member": "e⁻ + CH3Cl → CH3⁻ + Cl", "ωB97M-V": 3.53, "PBE0-D3(BJ)": 3.61, "r²SCAN-D4": 3.52, "B2GP-PLYP-D3(BJ)": 3.48, "CCSD(T)": 3.44}, {"member": "e⁻ + CH2Cl2 → CH2Cl⁻ + Cl", "ωB97M-V": 2.7, "PBE0-D3(BJ)": 2.82, "r²SCAN-D4": 2.73, "B2GP-PLYP-D3(BJ)": 2.69, "CCSD(T)": 2.65}], "agreement": {"margin": 0.05, "all methods": {"on_each_member's_sign": {"agree": 2, "disagree": 0}, "on_each_pair's_order": {"agree": 1, "disagree": 0}}, "PBE0-D3(BJ) against ωB97M-V": {"on_each_member's_sign": {"agree": 2, "disagree": 0}, "on_each_pair's_order": {"agree": 1, "disagree": 0}, "mean_difference": 0.1, "mean_absolute_difference_as_percent_of_the_mean_size": 3.2, "mean_absolute_difference_in_changes_between_members_as_percent_of_their_mean_size": 4.8}, "r²SCAN-D4 against ωB97M-V": {"on_each_member's_sign": {"agree": 2, "disagree": 0}, "on_each_pair's_order": {"agree": 1, "disagree": 0}, "mean_difference": 0.01, "mean_absolute_difference_as_percent_of_the_mean_size": 0.6, "mean_absolute_difference_in_changes_between_members_as_percent_of_their_mean_size": 4.8}, "B2GP-PLYP-D3(BJ) against ωB97M-V": {"on_each_member's_sign": {"agree": 2, "disagree": 0}, "on_each_pair's_order": {"agree": 1, "disagree": 0}, "mean_difference": -0.03, "mean_absolute_difference_as_percent_of_the_mean_size": 1.0, "mean_absolute_difference_in_changes_between_members_as_percent_of_their_mean_size": 4.8}, "CCSD(T) against ωB97M-V": {"on_each_member's_sign": {"agree": 2, "disagree": 0}, "on_each_pair's_order": {"agree": 1, "disagree": 0}, "mean_difference": -0.07, "mean_absolute_difference_as_percent_of_the_mean_size": 2.2, "mean_absolute_difference_in_changes_between_members_as_percent_of_their_mean_size": 4.8}}}]}